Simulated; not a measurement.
{"formula": "MgZrAuIn", "space_group": "Pmmm", "property": "Mössbauer parameters", "of": {"nucleus": "197Au"}, "method": {"name": "r²SCAN", "program": "dft", "known_error": "Those of linear gold(I) were 11 to 38% too small, and those of square-planar gold(III) up to 1.9 mm/s off, most of all where the measured one is near zero."}, "notes": ["Spin–orbit coupling is left out, which can move the gradients at and beside Au and In. In our tests it moved some heavy elements' by next to nothing, and Bi's in Bi₂Se₃ by over half.", "The line was fitted to shifts from −1.47 to +2.45 mm/s, so one outside that range may be further off."], "structure": {"cell": {"a": 4.062, "b": 4.39, "c": 4.508}, "sites": [["Mg", "1a", 0, 0, 0], ["Zr", "1g", 0, 0.5, 0.5], ["Au", "1f", 0.5, 0.5, 0], ["In", "1d", 0.5, 0, 0.5]], "relaxed_in": "r²SCAN", "starting_structure": "a calculated one from the Alexandria database"}, "values": {"sites": {"Au": {"isomer_shift_mm_per_s": null, "quadrupole_splitting_mm_per_s": 1.52, "Vzz_1e21_V_per_m2": 13.4, "asymmetry": 0.65, "Vzz_axis": "along b"}}}, "ground_state": {"method": "r²SCAN", "program": "dft", "energy_above_hull_meV_per_atom": 98, "magnetic_order": "none"}, "notes_on_the_results": {"notes": ["The parameters are for atoms at rest. Velocities are for the γ ray of 77.3 keV. The splitting has the sign of eQVzz, for the ground level's tabulated quadrupole moment Q of +547 mb (Stone, IAEA, INDC(NDS)-0833, 2021).", "At Au the isomer shift comes out as +4.03 mm/s.", "By Löwdin's projections in the DFT code, Au's d orbitals hold 9.64 electrons, and dxy + dx²−y² − (dxz + dyz)/2 − dz² is −0.07, with z along the axis of Vzz. These counts move charge from anions to cations, so they compare only between sites with like neighbours, and to about 0.03 electron. A positive imbalance makes Vzz more positive, but uneven p orbitals, which aren't counted, often outweigh it.", "The isomer shift is against a source in Pt, from the density at the nucleus by a straight line that is fitted to the measured shifts of 12 sites. It misses those by nearly a fifth of their range, so the shift isn't given as a value."]}, "run_times": {"this_property": ["r²SCAN single point with electric field gradients (4 atoms, 12,240 k-points): 3.6 min on 4 vCPUs (Intel Xeon).", "r²SCAN single point with electric field gradients on a coarser k-mesh as a check (4 atoms, 4,732 k-points): 48 s on 4 vCPUs (Intel Xeon).", "r²SCAN single point (4 atoms, 2,640 k-points): 31 s on 4 vCPUs (AMD EPYC).", "Together these used 20 vCPU-minutes."]}}